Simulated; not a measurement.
{"formula": "LiLa2PtO6", "space_group": "P2_1/c", "property": "electric field gradients and quadrupole couplings", "method": {"name": "r²SCAN", "program": "dft", "known_error": "In our tests on 74 crystals, none a known magnet or with a U, 83 quadrupole couplings lay typically 10% from the measured ones, but small ones can be far off, and in four salts with nearly degenerate d orbitals Fe's Mössbauer splittings were mostly 1.6 to 3 times too large."}, "notes": ["The gradients are for atoms at rest. Vzz is the tensor's principal value of largest size. A coupling is the size of eQVzz/h, for the isotope's tabulated quadrupole moment Q (Stone, IAEA, INDC(NDS)-0833, 2021). A site's number counts its element's sites in the structure's order.", "Spin–orbit coupling is left out, which can move the gradients at and beside Pt. In our tests it moved some heavy elements' by next to nothing, and Bi's in Bi₂Se₃ by over half.", "The gradients are those of the magnetic state, whose order, uneven filling of the orbitals or slight distortion can give a site a gradient or an asymmetry that the structure's symmetry forbids. Where it makes a site's atoms differ, the largest is given. An NQR line leaves out the hyperfine field of that order, which would split it.", "The remaining notes are on the crystal's structure and ground state.", "Without a U, r²SCAN can turn an insulating oxide or halide with moments into a metal.", "The magnetic orders were compared without spin–orbit coupling, which is strong on Pt, and can change which is lowest.", "r²SCAN can give a metal moments that are too large, or that the real one lacks, and can choose the wrong order."], "caution": "Some of these results are doubtful; see the notes after them.", "values": {"sites": {"Li": {"Vzz_1e21_V_per_m2": -0.05, "asymmetry": 0.75, "isotope": "7Li", "quadrupole_coupling_size_MHz": 0.048, "highest_NQR_line_MHz": 0.026}, "La": {"Vzz_1e21_V_per_m2": -9.3, "asymmetry": 0.7, "Vzz_axis": "at 43° to its shortest bond (to O)", "isotope": "139La", "quadrupole_coupling_size_MHz": 46.3, "highest_NQR_line_MHz": 9.41}, "Pt": {"Vzz_1e21_V_per_m2": null}, "O1": {"Vzz_1e21_V_per_m2": 10.6, "asymmetry": 0.2, "isotope": "17O", "quadrupole_coupling_size_MHz": 6.56, "highest_NQR_line_MHz": 1.95}, "O2": {"Vzz_1e21_V_per_m2": 9.84, "asymmetry": 0.56, "isotope": "17O", "quadrupole_coupling_size_MHz": 6.09, "highest_NQR_line_MHz": 1.73}, "O3": {"Vzz_1e21_V_per_m2": 9.85, "asymmetry": 0.34, "isotope": "17O", "quadrupole_coupling_size_MHz": 6.1, "highest_NQR_line_MHz": 1.79}}}, "structure": {"cell": {"a": 5.55, "b": 5.688, "c": 9.571, "beta": 125.03}, "sites": [["Li", "2a", 0, 0, 0], ["La", "4e", 0.2373, 0.0518, 0.7481], ["Pt", "2d", 0.5, 0, 0.5], ["O", "4e", 0.1667, 0.2002, 0.4554], ["O", "4e", 0.2636, 0.7152, 0.4586], ["O", "4e", 0.3331, 0.0187, 0.2543]], "relaxed_in": "r²SCAN", "starting_structure": "a calculated one from the Alexandria database"}, "ground_state": {"method": "r²SCAN", "program": "dft", "energy_above_hull_meV_per_atom": 0, "magnetic_order": "ferromagnetic", "kind_of_order_is_decided_in_this_method": false}, "notes_on_the_results": {"notes": ["In 10²¹ V/m², Vzz comes out as −16.7 (asymmetry 0.35) at Pt. That isn't given as a value, since it's what is left of large parts that cancel, on which our codes have disagreed.", "At Li, O1, O2 and O3, a coarser mesh of k-points may change the gradient by up to a quarter, or by 0.04 × 10²¹ V/m² where it is small.", "The remaining notes are on the crystal's structure and ground state.", "The magnetic order is undecided, since the lowest states are too close to rank with confidence."]}, "run_times": {"this_property": ["r²SCAN single point with electric field gradients, 2 runs (20 atoms, spin-polarised): 77 s (350 k-points) and 2.7 min (768 k-points) on 16 vCPUs (Intel Xeon)."]}}